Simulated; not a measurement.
{"formula": "Ca2BiVO6", "space_group": "Cmc2_1", "property": "Seebeck coefficient against doping and temperature", "of": {"carriers": "electrons"}, "method": {"name": "Boltzmann equation at a constant relaxation time, on HSE06's bands with spin–orbit coupling, as our own script fitted them to its levels and r²SCAN's", "program": "The DFT code and BoltzTraP2 26.3.1", "known_error": "In our only tests with gaps over 1 eV in r²SCAN, on three oxides and TiCoSb, whose gaps reach 2.2 eV, it fell short of all 14 measured coefficients, typically by a third."}, "notes": ["BoltzTraP2 interpolated the bands from 112 k-points that symmetry leaves distinct, and misses further points near the edges by about 2 meV.", "Each mass is that of one parabolic band with as many electrons and the same conductivity or Seebeck coefficient.", "The values without an axis are for grains of all orientations side by side.", "While one sign of carrier conducts, the coefficient depends on how the relaxation time changes with energy, and not on its length. The second set of values has scattering in proportion to the density of states, which in doped crystals missed measurements by more, nearly always falling short, and sometimes had the wrong sign.", "The highest power factor is sought among the dopings of 10¹⁷ to 10²¹ per cm³ that give the coefficient the carriers' own sign, and leave the Fermi level within 0.5 eV of the gap.", "Doping only moves the Fermi level in the static crystal's bands, which is crude at 10²¹ per cm³. Phonon drag and polarons are left out, and whether the crystal can be so doped or so heated isn't calculated."], "values": {"net_doping_per_cm3": [1e+18, 1e+19, 1e+20, 1e+21], "seebeck_coefficient_microvolt_per_K": {"300 K": [-618, -420, -226, -47], "600 K": [-690, -492, -294, -105], "900 K": [-743, -545, -347, -155]}, "seebeck_coefficient_with_scattering_by_density_of_states_microvolt_per_K": {"300 K": [-551, -355, -176, -6], "600 K": [-644, -446, -250, -57], "900 K": [-702, -503, -305, -110]}, "seebeck_coefficient_by_axis_microvolt_per_K": {"a": {"300 K": [-618, -421, -230, -61], "600 K": [-702, -503, -307, -121], "900 K": [-754, -555, -357, -165]}, "b": {"300 K": [-619, -422, -230, -56], "600 K": [-700, -502, -304, -118], "900 K": [-758, -559, -362, -172]}, "c": {"300 K": [-617, -418, -222, -30], "600 K": [-677, -479, -280, -85], "900 K": [-729, -531, -333, -139]}}, "conductivity_over_relaxation_time_1e18_per_ohm_m_s": {"300 K": [0.016, 0.16, 1.6, 11], "600 K": [0.01, 0.1, 0.96, 6.8], "900 K": [0.0056, 0.056, 0.54, 4.3]}, "conductivity_over_relaxation_time_by_axis_1e18_per_ohm_m_s": {"a": {"300 K": [0.021, 0.21, 2.0, 15], "600 K": [0.013, 0.13, 1.3, 9.8], "900 K": [0.008, 0.08, 0.78, 6.3]}, "b": {"300 K": [0.004, 0.04, 0.38, 2.8], "600 K": [0.0026, 0.026, 0.25, 1.8], "900 K": [0.0015, 0.015, 0.15, 1.2]}, "c": {"300 K": [0.024, 0.24, 2.3, 14], "600 K": [0.014, 0.14, 1.3, 8.7], "900 K": [0.0073, 0.073, 0.71, 5.3]}}, "fermi_level_above_the_conduction_band_bottom_eV": {"300 K": [-0.12, -0.06, 0.0, 0.11], "600 K": [-0.31, -0.19, -0.07, 0.07], "900 K": [-0.54, -0.36, -0.18, 0.01]}, "conductivity_mass_in_electron_masses": {"300 K": [1.7, 1.7, 1.8, 2.7], "600 K": [2.8, 2.8, 2.9, 4.1], "900 K": [5.0, 5.0, 5.2, 6.6]}, "seebeck_mass_in_electron_masses": {"300 K": [2.6, 2.6, 2.6, 1.6], "600 K": [2.3, 2.3, 2.3, 1.9], "900 K": [2.3, 2.3, 2.3, 2.1]}, "highest_power_factor_over_relaxation_time_1e10_W_per_m_K2_s": {"300 K": 8.7, "600 K": 11, "900 K": 11}, "doping_at_that_power_factor_per_cm3": {"300 K": 2e+20, "600 K": 3e+20, "900 K": 6e+20}, "seebeck_coefficient_at_that_power_factor_microvolt_per_K": {"300 K": -173, "600 K": -191, "900 K": -195}, "gap_of_these_bands_eV": 4.03}, "structure": {"cell": {"a": 8.877, "b": 11.937, "c": 5.545}, "sites": [["Ca", "8b", 0.1965, 0.1064, 0], ["Bi", "4a", 0, 0.4099, 0.0139], ["V", "4a", 0, 0.1836, 0.4523], ["O", "4a", 0, 0.0534, 0.3216], ["O", "4a", 0, 0.1825, 0.7621], ["O", "8b", 0.1525, 0.496, 0.7532], ["O", "8b", 0.1559, 0.2475, 0.3343]], "relaxed_in": "r²SCAN", "starting_structure": "a calculated one from the Materials Project"}, "ground_state": {"method": "r²SCAN", "program": "dft", "energy_above_hull_meV_per_atom": 0, "magnetic_order": "none"}, "notes_on_the_results": {"notes": ["The bands are r²SCAN's, corrected by a fit to HSE06's own levels at 50 k-points. Near the edges the fit misses a point that is left out of it by about 14 meV, on average.", "The bands have a gap of 4.03 eV, against a gap of 3.23 eV in r²SCAN with spin–orbit coupling.", "Within 0.3 eV of their bottom, the conduction bands have minima at a point near k = (0.63, 0, 0) (2 valleys, in one spin–orbit branch), at a point near k = (0.63, 0, 0) (2 valleys, in one spin–orbit branch, 0.02 eV higher), at a point near k = (0.15, 0.98, 0) (2 valleys, in one spin–orbit branch, 0.02 eV higher), at the zone-boundary point k = (0.5, 0.5, 0.5) (one valley, in one spin–orbit branch, 0.23 eV higher) and further off at other points. Here k is in the reciprocal axes of the conventional cell. Near the conduction band's bottom the fit misses one of HSE06's own levels by 59 meV, so a valley there may be only the fit's, and the electrons' masses and coefficients may be well off. Valleys with a barrier of under 15 meV between them count as one. Where the coupling parts the spins, a valley that is named for a point may lie beside it.", "The remaining notes are on the crystal's structure and ground state.", "Without spin–orbit coupling, a wide gap in r²SCAN of an oxide of Bi is typically within about 10% of the measured edge of absorption."]}, "run_times": {"this_property": ["r²SCAN+SOC single point with band energies, 5 runs (20 atoms, 36 k-points): from 23 s (bands at 8 k-points) to 78 s (bands at 71 k-points) on 16 vCPUs (AMD EPYC), summing to 3.4 min.", "Gaussian-process model of a hybrid's correction to the bands, 4 runs: 1 to 4 s each on 4 vCPUs (AMD EPYC), summing to 10 s.", "HSE06+SOC single point with band energies, 7 runs (20 atoms, 3×3×3 k-mesh, bands at 6 k-points, light settings): 1.8 to 2.0 min each on 32 vCPUs (AMD EPYC), summing to 13 min.", "BoltzTraP2, band interpolation and Boltzmann transport (20 atoms, 20 bands, 112 irreducible k-points): 9 s on 4 vCPUs (AMD EPYC).", "BoltzTraP2, band interpolation and search for valleys (20 atoms, 20 bands, 112 irreducible k-points): 5 s on 4 vCPUs (AMD EPYC).", "Together these used 7.9 vCPU-hours."]}}